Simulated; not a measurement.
{"series": "Layers of CN*, on the faces of conductors", "what_changes": "the face", "about": "These values are gathered from the members' own records, and the series may have further members that aren't given here. A pair of members is compared in the methods that have both. The methods disagree on it if two put it in opposite orders, each by more than any stated margin, and it's otherwise too close to tell if one is within that margin. Signs are counted likewise. A percentage is null where the mean size is within the margin. Agreement between methods doesn't show that they're right.", "quantities": [{"quantity": "the rise in the mean energy of a copy from a lone one to 5 a nm², with the layer's energy taken as linear between the calculated counts, in eV", "methods_and_checks": ["Plane-wave PAW DFT. rev-vdW-DF2 made the structures and vibrations, from starts that learned potentials proposed, and r²SCAN+rVV10, optB88-vdW and RPBE are single points on those structures. optB88-vdW is close kin to rev-vdW-DF2, so their agreement shows little. RPBE has no dispersion, so it binds large fragments too weakly, to the slab and to each other. A star marks what is adsorbed. Energies are electronic, with no zero-point energy unless they say so. PET-MAD ran with D3 dispersion. Each layer is the lowest that was found with every copy whole and touching the slab, and with no atom of the slab over about 1.8 Å from its site. It has to repeat with the cell, so an order that doesn't fit is missed. Copies may not come within bonding distance, of about 1.25 single bonds, except by metal, Si or B atoms, or as bare P. Nothing here tests a layer against breaking up, or against a compound of the film. Against the 7 densest layers seen in vacuum on Ru and Rh, the mean absolute error was 0.10 of a layer (17% of the mean size) in rev-vdW-DF2, 0.14 (23%) in r²SCAN+rVV10, 0.10 (17%) in optB88-vdW and 0.08 (14%) in RPBE. Ours end where one more molecule binds by under 30 kT, partly at assumed temperatures, and Cl's and Br's were 56% and 31% too dense in rev-vdW-DF2, though slow sticking may limit the measured ones. Against 2 measured falls of binding with coverage on Ru, the mean absolute error was 0.18 eV (41% of the mean size) in rev-vdW-DF2, 0.15 (34%) in r²SCAN+rVV10, 0.18 (40%) in optB88-vdW and 0.07 (16%) in RPBE. So rev-vdW-DF2 met our pass mark (20% in the layers, and 0.2 eV and 50% in the falls). No measured case was of a large ligand, or on Mo or a compound."], "members": [{"member": "Al₃Sc(111)", "note": "It includes a rebuilding of the face, and so isn't only the copies' effect on each other.", "rev-vdW-DF2": 0.28, "r²SCAN+rVV10": 0.36, "optB88-vdW": 0.27, "RPBE": 0.14}, {"member": "Al₃Ta(110)", "note": "It includes a rebuilding of the face, and so isn't only the copies' effect on each other.", "rev-vdW-DF2": -0.18, "r²SCAN+rVV10": -0.18, "optB88-vdW": -0.24, "RPBE": -0.21}, {"member": "Al₃Ti(110)", "note": "It includes a rebuilding of the face, and so isn't only the copies' effect on each other.", "rev-vdW-DF2": -0.09, "r²SCAN+rVV10": -0.15, "optB88-vdW": -0.11, "RPBE": -0.08}, {"member": "Co(0001)", "note": "It includes a rebuilding of the face, and so isn't only the copies' effect on each other.", "rev-vdW-DF2": 0.11, "r²SCAN+rVV10": 0.12, "optB88-vdW": 0.1, "RPBE": 0.12}, {"member": "CoAl(110)", "note": "Its own record lists doubts.", "rev-vdW-DF2": 0.05, "r²SCAN+rVV10": 0.01, "optB88-vdW": 0.04, "RPBE": 0.12}, {"member": "CoSi(100)", "note": "Its own record lists doubts.", "rev-vdW-DF2": 0.13, "r²SCAN+rVV10": 0.15, "optB88-vdW": 0.13, "RPBE": 0.21}, {"member": "CoSi₂(110)", "rev-vdW-DF2": 0.06, "r²SCAN+rVV10": 0.08, "optB88-vdW": 0.07, "RPBE": -0.01}, {"member": "CoSi₂(111)", "note": "Its own record lists doubts.", "rev-vdW-DF2": 0.0, "r²SCAN+rVV10": -0.06, "optB88-vdW": 0.03, "RPBE": -0.03}, {"member": "CsCl-type RuSi(110)", "note": "Its own record lists doubts.", "rev-vdW-DF2": 0.16, "r²SCAN+rVV10": 0.18, "optB88-vdW": 0.14, "RPBE": 0.18}, {"member": "Cu(111)", "note": "Its own record lists doubts.", "rev-vdW-DF2": 0.11, "r²SCAN+rVV10": 0.09, "optB88-vdW": 0.11, "RPBE": 0.16}, {"member": "D0₂₃-ZrAl₃(110)", "note": "It includes a rebuilding of the face, and so isn't only the copies' effect on each other.", "rev-vdW-DF2": 0.09, "r²SCAN+rVV10": 0.16, "optB88-vdW": 0.1, "RPBE": 0.38}, {"member": "HfN(100)", "note": "Its own record lists doubts.", "rev-vdW-DF2": 0.18, "r²SCAN+rVV10": 0.19, "optB88-vdW": 0.17, "RPBE": 0.28}, {"member": "HfSi(210)", "note": "Its own record lists doubts.", "rev-vdW-DF2": 0.3, "r²SCAN+rVV10": 0.28, "optB88-vdW": 0.22, "RPBE": 0.17}, {"member": "Ir(100)", "rev-vdW-DF2": 0.17, "r²SCAN+rVV10": 0.15, "optB88-vdW": 0.19, "RPBE": 0.16}, {"member": "Ir(111)", "rev-vdW-DF2": 0.09, "r²SCAN+rVV10": 0.1, "optB88-vdW": 0.08, "RPBE": 0.13}, {"member": "Ir(211)", "note": "Its own record lists doubts.", "rev-vdW-DF2": 0.4, "r²SCAN+rVV10": 0.42, "optB88-vdW": 0.3, "RPBE": 0.22}, {"member": "IrAl(110)", "note": "Its own record lists doubts.", "rev-vdW-DF2": 0.0, "r²SCAN+rVV10": -0.03, "optB88-vdW": 0.0, "RPBE": 0.03}, {"member": "IrSi(011)", "note": "Its own record lists doubts.", "rev-vdW-DF2": 0.04, "r²SCAN+rVV10": 0.07, "optB88-vdW": 0.01, "RPBE": 0.09}, {"member": "MnP-type RhSi(011)", "note": "Its own record lists doubts.", "rev-vdW-DF2": 0.13, "r²SCAN+rVV10": 0.13, "optB88-vdW": 0.21, "RPBE": 0.41}, {"member": "Mo(110)", "note": "Its own record lists doubts.", "rev-vdW-DF2": 0.18, "r²SCAN+rVV10": 0.16, "optB88-vdW": 0.19, "RPBE": 0.2}, {"member": "Mo(111)", "note": "Its own record lists doubts.", "rev-vdW-DF2": 0.04, "r²SCAN+rVV10": 0.06, "optB88-vdW": 0.04, "RPBE": 0.06}, {"member": "Mo(321)", "note": "Its own record lists doubts.", "rev-vdW-DF2": -0.04, "r²SCAN+rVV10": 0.03, "optB88-vdW": -0.01, "RPBE": 0.05}, {"member": "Mo₃Si(110)", "note": "Its own record lists doubts.", "rev-vdW-DF2": -0.08, "r²SCAN+rVV10": -0.15, "optB88-vdW": -0.15, "RPBE": -0.14}, {"member": "Mo₅Si₃(110)", "note": "Its own record lists doubts.", "rev-vdW-DF2": 0.44, "r²SCAN+rVV10": 0.45, "optB88-vdW": 0.42, "RPBE": 0.36}, {"member": "NbSi₂(10-12)", "note": "Its own record lists doubts.", "rev-vdW-DF2": 0.2, "r²SCAN+rVV10": 0.11, "optB88-vdW": 0.16, "RPBE": 0.2}, {"member": "Ni(111)", "note": "It includes a rebuilding of the face, and so isn't only the copies' effect on each other.", "rev-vdW-DF2": 0.1, "r²SCAN+rVV10": 0.05, "optB88-vdW": 0.08, "RPBE": 0.08}, {"member": "NiAl(100)", "note": "Its own record lists doubts.", "rev-vdW-DF2": 0.32, "r²SCAN+rVV10": 0.24, "optB88-vdW": 0.32, "RPBE": 0.13}, {"member": "NiAl(110)", "note": "Its own record lists doubts.", "rev-vdW-DF2": 0.08, "r²SCAN+rVV10": 0.09, "optB88-vdW": 0.08, "RPBE": 0.02}, {"member": "NiSi(010)", "note": "It includes a rebuilding of the face, and so isn't only the copies' effect on each other.", "rev-vdW-DF2": 0.06, "r²SCAN+rVV10": 0.05, "optB88-vdW": 0.06, "RPBE": 0.1}, {"member": "NiSi(111)", "note": "Its own record lists doubts.", "rev-vdW-DF2": 0.22, "r²SCAN+rVV10": 0.25, "optB88-vdW": 0.16, "RPBE": 0.0}, {"member": "NiSi₂(111)", "note": "Its own record lists doubts.", "rev-vdW-DF2": 0.2, "r²SCAN+rVV10": 0.19, "optB88-vdW": 0.19, "RPBE": 0.24}, {"member": "Ni₂Al₃(10-11)", "note": "Its own record lists doubts.", "rev-vdW-DF2": 0.28, "r²SCAN+rVV10": 0.27, "optB88-vdW": 0.28, "RPBE": 0.14}, {"member": "Pt(111)", "rev-vdW-DF2": 0.22, "r²SCAN+rVV10": 0.28, "optB88-vdW": 0.16, "RPBE": 0.13}, {"member": "PtSi(011)", "note": "Its own record lists doubts.", "rev-vdW-DF2": 0.13, "r²SCAN+rVV10": 0.12, "optB88-vdW": 0.13, "RPBE": 0.15}, {"member": "Rh(100)", "rev-vdW-DF2": 0.14, "r²SCAN+rVV10": 0.15, "optB88-vdW": 0.15, "RPBE": 0.15}, {"member": "Rh(111)", "rev-vdW-DF2": 0.14, "r²SCAN+rVV10": 0.17, "optB88-vdW": 0.12, "RPBE": 0.15}, {"member": "Rh(211)", "note": "Its own record lists doubts.", "rev-vdW-DF2": 0.52, "r²SCAN+rVV10": 0.56, "optB88-vdW": 0.48, "RPBE": 0.43}, {"member": "RhAl(110)", "note": "Its own record lists doubts.", "rev-vdW-DF2": 0.07, "r²SCAN+rVV10": 0.09, "optB88-vdW": 0.04, "RPBE": 0.07}, {"member": "Ru(0001)", "rev-vdW-DF2": 0.17, "r²SCAN+rVV10": 0.19, "optB88-vdW": 0.15, "RPBE": 0.19}, {"member": "Ru(10-11)", "rev-vdW-DF2": 0.27, "r²SCAN+rVV10": 0.29, "optB88-vdW": 0.27, "RPBE": 0.31}, {"member": "Ru(10-15)", "note": "Its own record lists doubts.", "rev-vdW-DF2": 0.47, "r²SCAN+rVV10": 0.51, "optB88-vdW": 0.49, "RPBE": 0.54}, {"member": "RuAl(100)", "note": "Its own record lists doubts.", "rev-vdW-DF2": 0.11, "r²SCAN+rVV10": 0.08, "optB88-vdW": 0.11, "RPBE": 0.2}, {"member": "RuAl(110)", "rev-vdW-DF2": 0.1, "r²SCAN+rVV10": 0.11, "optB88-vdW": 0.08, "RPBE": 0.06}, {"member": "ScSi(010)", "note": "Its own record lists doubts.", "rev-vdW-DF2": 0.31, "r²SCAN+rVV10": 0.35, "optB88-vdW": 0.3, "RPBE": 0.39}, {"member": "TaSi₂(10-12)", "note": "It includes a rebuilding of the face, and so isn't only the copies' effect on each other.", "rev-vdW-DF2": 0.2, "r²SCAN+rVV10": 0.14, "optB88-vdW": 0.14, "RPBE": 0.15}, {"member": "TiN(100)", "rev-vdW-DF2": 0.32, "r²SCAN+rVV10": 0.35, "optB88-vdW": 0.32, "RPBE": 0.44}, {"member": "TiSi(210)", "note": "Its own record lists doubts.", "rev-vdW-DF2": 0.42, "r²SCAN+rVV10": 0.4, "optB88-vdW": 0.35, "RPBE": 0.26}, {"member": "Ti₅Si₃(0001)", "note": "It includes a rebuilding of the face, and so isn't only the copies' effect on each other.", "rev-vdW-DF2": 1.19, "r²SCAN+rVV10": 1.26, "optB88-vdW": 1.15, "RPBE": 1.11}, {"member": "W(110)", "rev-vdW-DF2": 0.21, "r²SCAN+rVV10": 0.26, "optB88-vdW": 0.2, "RPBE": 0.25}, {"member": "ZrSi₂(021)", "note": "Its own record lists doubts.", "rev-vdW-DF2": 0.33, "r²SCAN+rVV10": 0.37, "optB88-vdW": 0.33, "RPBE": 0.39}, {"member": "hexagonal MoSi₂(10-11)", "note": "It includes a rebuilding of the face, and so isn't only the copies' effect on each other.", "rev-vdW-DF2": 0.35, "r²SCAN+rVV10": 0.37, "optB88-vdW": 0.37, "RPBE": 0.34}, {"member": "tetragonal MoSi₂(110)", "note": "Its own record lists doubts.", "rev-vdW-DF2": 0.35, "r²SCAN+rVV10": 0.42, "optB88-vdW": 0.2, "RPBE": 0.17}, {"member": "tetragonal MoSi₂(112)", "note": "It includes a rebuilding of the face, and so isn't only the copies' effect on each other.", "rev-vdW-DF2": 0.26, "r²SCAN+rVV10": 0.27, "optB88-vdW": 0.28, "RPBE": 0.37}, {"member": "tetragonal WSi₂(112)", "note": "It includes a rebuilding of the face, and so isn't only the copies' effect on each other.", "rev-vdW-DF2": 0.19, "r²SCAN+rVV10": 0.2, "optB88-vdW": 0.22, "RPBE": 0.38}, {"member": "β-Mo₂N(001)", "note": "Its own record lists doubts.", "rev-vdW-DF2": 0.34, "r²SCAN+rVV10": 0.3, "optB88-vdW": 0.28, "RPBE": 0.31}, {"member": "γ-TiAl(110)", "note": "It includes a rebuilding of the face, and so isn't only the copies' effect on each other.", "rev-vdW-DF2": 0.0, "r²SCAN+rVV10": -0.08, "optB88-vdW": 0.0, "RPBE": -0.01}, {"member": "δ-Ni₂Si(100)", "note": "Its own record lists doubts.", "rev-vdW-DF2": 0.52, "r²SCAN+rVV10": 0.55, "optB88-vdW": 0.49, "RPBE": 0.55}, {"member": "ε-TaN(10-11)", "note": "Its own record lists doubts.", "rev-vdW-DF2": 0.65, "r²SCAN+rVV10": 0.67, "optB88-vdW": 0.61, "RPBE": 0.61}, {"member": "η₂-CuAl(001)", "note": "It includes a rebuilding of the face, and so isn't only the copies' effect on each other.", "rev-vdW-DF2": 0.29, "r²SCAN+rVV10": 0.28, "optB88-vdW": 0.29, "RPBE": 0.33}, {"member": "θ-CuAl₂(001)", "note": "It includes a rebuilding of the face, and so isn't only the copies' effect on each other.", "rev-vdW-DF2": 0.14, "r²SCAN+rVV10": 0.32, "optB88-vdW": 0.13, "RPBE": 0.18}, {"member": "θ-CuAl₂(101)", "note": "It includes a rebuilding of the face, and so isn't only the copies' effect on each other.", "rev-vdW-DF2": -0.08, "r²SCAN+rVV10": -0.01, "optB88-vdW": -0.12, "RPBE": -0.04}], "agreement": {"margin": 0.03, "all methods but RPBE": {"on_each_member's_sign": {"agree": 54, "disagree": 0, "too_close_to_tell": 7}, "on_each_pair's_order": {"agree": 1405, "disagree": 59, "too_close_to_tell": 366}}, "all methods": {"on_each_member's_sign": {"agree": 51, "disagree": 1, "too_close_to_tell": 9}, "on_each_pair's_order": {"agree": 1193, "disagree": 231, "too_close_to_tell": 406}}, "r²SCAN+rVV10 against rev-vdW-DF2": {"on_each_member's_sign": {"agree": 55, "disagree": 0, "too_close_to_tell": 6}, "on_each_pair's_order": {"agree": 1483, "disagree": 30, "too_close_to_tell": 317}, "mean_difference": 0.00787, "mean_absolute_difference_as_percent_of_the_mean_size": 16.2, "mean_absolute_difference_in_changes_between_members_as_percent_of_their_mean_size": 23.7}, "optB88-vdW against rev-vdW-DF2": {"on_each_member's_sign": {"agree": 56, "disagree": 0, "too_close_to_tell": 5}, "on_each_pair's_order": {"agree": 1510, "disagree": 14, "too_close_to_tell": 306}, "mean_difference": -0.0164, "mean_absolute_difference_as_percent_of_the_mean_size": 11.9, "mean_absolute_difference_in_changes_between_members_as_percent_of_their_mean_size": 17.7}, "RPBE against rev-vdW-DF2": {"on_each_member's_sign": {"agree": 54, "disagree": 1, "too_close_to_tell": 6}, "on_each_pair's_order": {"agree": 1283, "disagree": 169, "too_close_to_tell": 378}, "mean_difference": 0.0018, "mean_absolute_difference_as_percent_of_the_mean_size": 33.0, "mean_absolute_difference_in_changes_between_members_as_percent_of_their_mean_size": 50.6}}}]}